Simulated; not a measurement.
{"formula": "Gd", "space_group": "R-3m", "property": "relaxed structure and formation energy", "method": {"name": "r²SCAN", "program": "dft", "known_error": "On elements in our tests, it missed measured volumes by 1.5% on average. Its competing phases and elements may have used any of our builds. Put on one zero, their energies agreed within 0.13 meV per atom in nine of ten, but about one magnetic run in fifty ended in another state."}, "notes": ["A learned potential took the relaxation's first steps, and DFT finished it. No distortion of lower symmetry was looked for, except any that an order of spins or orbitals brings, so the crystal may be unstable against one.", "The hull is built from a list of measured and predicted phases of these elements, in the same method. Most of those were relaxed by a learned potential and then loosely by DFT, which in a few left the potential's cell as it was.", "The states at the Fermi level are averaged over about 0.1 eV.", "A label such as Gd1 counts that element's sites, in the structure's order.", "A real form can lie above another if it is made at high pressure or temperature. DFT can also misrank two forms, as r²SCAN puts rutile above anatase, and hcp Co above bcc.", "r²SCAN can choose the wrong magnetic order in a metal."], "caution": "Some of these results are doubtful; see the notes after them.", "values": {"formation_energy_eV_per_atom": 0.021, "energy_above_hull_meV_per_atom": 21, "cohesive_energy_eV_per_atom": 4.0, "band_gap_eV": 0.0, "states_at_fermi_level_per_eV_per_atom": 0.75, "unenhanced_sommerfeld_coefficient_mJ_per_K2_per_mol_of_atoms": 1.77, "density_g_per_cm3": 7.61, "volume_Å3_per_atom": 34.31, "magnetic_order": "antiferromagnetic", "kind_of_order_is_decided_in_this_method": true, "net_moment_μB_per_formula_unit": 0.0, "dimensions_of_bonding": 3, "is_polar": false, "nearest_neighbours_Å": {"Gd–Gd": 3.61}, "neighbours": {"Gd1": "12 Gd (6 at 3.61 and 6 at 3.67 Å) [cuboctahedron]", "Gd2": "12 Gd (3 at 3.61 and 9 at 3.67 Å) [anticuboctahedron]"}}, "measured": ["Measured on Gd (α, P63/mmc): Sommerfeld coefficient 4.48 mJ/(K²·mol of atoms).", "Measured on Gd (phase not stated): band gap 0 eV (metallic, no gap).", "Measured on Gd (P63/mmc): cohesive energy 397.5 kJ/mol (atomisation enthalpy).", "Measured on Gd (P63/mmc): cohesive energy 95.75 kcal/mol (heat of sublimation at 298 K).", "Measured on Gd (P63/mmc): cohesive energy 95 kcal/mol.", "Measured on Gd (hexagonal, P63/mmc): density 7.9 g/cm³ (single crystal, 298 K).", "Measured on Gd (P63/mmc): density 7.87 g/cm³ (298 K, X-ray density).", "Measured on Gd (P63/mmc): density 7.89 g/cm³.", "Measured on Gd (hcp, P63/mmc): saturation moment per atom 7.63 μB.", "Measured on Gd (phase not stated): saturation moment per atom 7.63 μB (observed saturation moment).", "Measured on Gd (P63/mmc): volume 33.10 Å³/atom (diffraction)."], "structure": {"cell": {"a": 3.665, "c": 26.536}, "sites": [["Gd", "3a", 0, 0, 0], ["Gd", "6c", 0, 0, 0.2231]], "relaxed_in": "r²SCAN", "before_relaxation": {"source": "a calculated one from the Materials Project", "space_group": "R-3m", "cell": {"a": 3.65, "c": 26.707}, "sites": [["Gd", "3a", 0, 0, 0], ["Gd", "6c", 0, 0, 0.2229]]}}, "notes_on_the_results": {"notes": ["The formation energy is relative to ferromagnetic hcp Gd.", "Another structure of this formula, a measured one (COD 9010991) in space group P6_3/mmc, lies 21 meV per atom below the crystal. That structure has a formation energy of 0.000 eV per atom and 33.9 Å³ per atom, and is listed with 2 atoms in its primitive cell. On its own mesh of k-points, that structure's gap is zero in r²SCAN.", "The relaxed crystal is itself among the listed phases, one from the Materials Project, and the Materials Project or the COD lists a sample in its space group.", "A non-collinear magnetic order, of which none was calculated, is likely to be lower."]}, "run_times": {"relaxation_and_ground_state": ["r²SCAN single point, 11 runs (spin-polarised): from 8 s (3 atoms, 100 k-points) to 24 s (12 atoms, 100 k-points, light settings) on 4 vCPUs (AMD EPYC), summing to 2.4 min.", "r²SCAN single point, 2 runs (spin-polarised): 24 s (6 atoms, 1,352 k-points) and 50 s (12 atoms, 676 k-points) on 16 vCPUs (AMD EPYC).", "r²SCAN relaxation, 2 runs (3 atoms, spin-polarised): 27 s (512 k-points, 6 steps) and 34 s (432 k-points, 5 steps) on 4 vCPUs (AMD EPYC).", "r²SCAN relaxation, 5 runs (spin-polarised): from 12 s (6 atoms, 200 k-points, 4 steps) to 55 s (3 atoms, 2,704 k-points, 4 steps) on 16 vCPUs (AMD EPYC), summing to 2.2 min.", "r²SCAN single point with band energies (6 atoms, 1,352 k-points, bands at 148 k-points, spin-polarised): 32 s on 16 vCPUs (AMD EPYC).", "Together these used 77 vCPU-minutes."]}}